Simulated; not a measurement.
{"formula": "CoB", "space_group": "Pnma", "property": "relaxed structure and ground state", "method": {"name": "rev-vdW-DF2", "program": "VASP 6.6.1", "in_general": "The crystal is relaxed with density functional theory in VASP, a plane-wave PAW code, using rev-vdW-DF2, a nonlocal van der Waals functional, with spin. DFT starts from a learned potential's guess (PET-MAD or PET-OMat) where that lies near the starting structure, and from the starting structure too where the guess goes far. A few collinear magnetic orders are tried wherever a moment survives, and the relaxation keeps the starting symmetry unless such an order lowers it. All this is at 0 K, for perfectly ordered crystals, without zero-point energy, spin–orbit coupling or a Hubbard U. VASP gives the energies, forces and stresses, and our own optimiser moves the atoms and the cell, with the stress corrected for the finite cutoff."}, "structure": {"cell": {"a": 5.144, "b": 3.059, "c": 3.901}, "sites": [["Co", "4c", 0.1766, 0.25, 0.1269], ["B", "4c", 0.0322, 0.25, 0.625]], "relaxed_in": "rev-vdW-DF2", "starting_structure": "a measured one from the Crystallography Open Database", "before_relaxation": {"space_group": "Pnma", "cell": {"a": 5.243, "b": 3.037, "c": 3.948}, "sites": [["Co", "4c", 0.18, 0.25, 0.125], ["B", "4c", 0.037, 0.25, 0.64]]}}, "values": {"volume_Å3_per_atom": 7.67, "density_g_per_cm3": 7.55, "formation_energy_eV_per_atom": -0.4, "band_gap_eV": 0.0, "magnetic_order": "none"}, "measured": ["Measured at an unlisted temperature: a = 5.243 Å, b = 3.037 Å and c = 3.948 Å (Wyckoff, Crystal Structures, volume 1, 1963; COD 9008945). The relaxed volume is 2.4% smaller. In the measured cell, the relaxed fractional coordinates put every atom within 0.07 Å of its measured place. One B atom's 2 nearest B in the measured crystal lie at a mean of 1.92 Å, and in the relaxed one the same atoms lie at a mean of 1.84 Å. Either the calculation or the measurement may be at fault, since published coordinates are often much less sure than the cell."], "notes_on_the_results": {"notes": ["Relaxed CoB: space group Pnma, 8 atoms in the primitive cell, 7.67 Å³ per atom, 7.55 g/cm³", "Neighbours: Co has 7 B at 2.08 to 2.14 Å and 8 Co (2 at 2.57, 4 at 2.59 and 2 at 2.75 Å). B has 2 B at 1.84 Å (112° apart) and 7 Co at 2.08 to 2.14 Å.", "Formation energy: −0.400 eV per atom, from ferromagnetic hcp Co (space group P6_3/mmc) and α-rhombohedral B (space group R-3m).", "Magnetism: no moments. No lower state came from starting with parallel or opposed spins.", "Band gap (rev-vdW-DF2): none, as the valence and conduction bands overlap, by at least 0.16 eV. The density of states at the Fermi level, averaged over about 0.1 eV, is 0.13 per eV per atom."]}, "run_times": {"this_calculation": ["VASP, rev-vdW-DF2 single point, 9 runs (8 atoms): from 35 s (336 k-points, light settings) to 65 s (336 k-points, spin-polarised, light settings) on 16 vCPUs, summing to 7.7 min.", "VASP, rev-vdW-DF2 single point, 2 runs (16 atoms, 192 k-points, spin-polarised, light settings): 2.0 to 2.1 min each on 32 vCPUs.", "The learned potential PET-OMat, finite-difference Hessian to precondition DFT's relaxation (8 atoms): 10 s on 4 vCPUs (Intel Xeon).", "VASP, rev-vdW-DF2 relaxation (8 atoms, 320 k-points, 4 steps): 2.3 min on 16 vCPUs (Intel Xeon).", "VASP, rev-vdW-DF2 single point with band energies (8 atoms, 756 k-points, bands at 1,318 k-points): 5.2 min on 16 vCPUs (Intel Xeon).", "Together these used 6.2 vCPU-hours."]}}